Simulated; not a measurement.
{"material": "Rh on GaAs(110)", "family": "semiconductors under one contact", "design": {"semiconductor": "GaAs", "face": "(110)", "contact": "Rh"}, "name": "Rh on GaAs(110)", "semiconductor": "GaAs", "semiconductor_face": "(110)", "contact": "Rh", "contact_structure": "fcc", "contact_space_group": "Fm-3m", "spin": "none, so any magnetic order is left out", "terminating_element": null, "segregated_element": null, "method": "Periodic cells of alternating semiconductor and contact, each with two interfaces and its own orientation of the contact, which takes the strain. The learned potential PET-MAD chose each cell's endings and arrangement. Our DFT code then relaxed all but the semiconductor's middle in r²SCAN (PAW, 480 eV). A barrier joins r²SCAN's Fermi level to the bulk's HSE06 band edges through the electrostatic potential in that middle, with spin–orbit coupling in the valence edge. It and the interface energy are means of the cell's two interfaces. The interface energy is against the bulk semiconductor and the strained contact, whose strain energy is the learned potential's, at the chemical potentials given, which are in the middle of any range that is left free, and against the pure element for any added atoms. That with no reservoir has each cell at the potentials that favour it least, of those that the two crystals allow. A relaxation has settled once its forces are under 0.12 eV/Å and the next step promises under 0.03 eV, or once they are under 0.35 eV/Å and two steps have gained under 0.03 eV.", "check_against_measurements": {"summary": "The calculated electron barriers were compared with 84 published values, for cleanly laid metals and a few silicides on 16 semiconductors, and their difference between two semiconductors under one contact was 0.42 eV off (root mean square), or 0.38 eV without two partly finished cases. Diamond, SiC, GaN and ZnO were then set aside, as their barriers had been 0.6 to 1.2 eV off in separate checks of changing the contact, and on the other eleven it was 0.30 eV off, against 0.58 eV for predicting none, with barriers that were 0.16 eV too low on average, and nearly 0.4 eV on ZnS, ZnTe and CdTe. The difference between two contacts on one III–V crystal was worse than predicting none, and so was that between two nitrides or other such compounds on Si or Ge. On Ge, counting a later comparison, six of the seven contacts that were calculated under 0.35 eV measure 0.49 to 0.60. The ordered alloys, InAs, GaSb, AlSb, AlP, BP, BAs, BeTe, CdSe, the polar faces of CdS, compound contacts on any of these but Si and Ge, hole barriers, interface energies and the effect of changing the face are unchecked.", "properties": {"electron barrier": {"bar": "missed, with an error in a change of 0.42 eV, against a bar of 0.40 and 1.50 for predicting no change, once two partly finished cases are counted", "least_change_taken_as_resolved": "0.45 eV"}}, "failed": {"a barrier's change between two contacts on one III–V crystal": "an error in a change of 0.22 eV, against a bar of 0.40 and 0.17 for predicting no change", "a barrier's change between two nitrides or other such compounds on Si or Ge": "an error in a change of 0.36 eV, against a bar of 0.40 and 0.26 for predicting no change"}}, "notes": ["arsenic's chemical potential is against its layers as r²SCAN relaxed them, which lie much further apart than in grey arsenic", "every interface is clean and at 0 K; the search lets the outer 3 to 4 Å of each crystal mix, which for a reactive metal can take up most or all of the contact, as that may be only 11 Å thick", "the search is short and can miss the lowest arrangement, and the barriers have no image lowering or band bending", "the k-mesh is shifted to leave out the zone's centre, so states at a band's very edge aren't sampled; a negative barrier means that the Fermi level lies in the band, and its size is rough", "VASP supplied the band edges' small steps from the k-mesh to the true extrema, and the spin–orbit shift"], "caution": "Some of these results are doubtful; see the notes after them.", "electron_barrier_eV": 0.8, "hole_barrier_eV": 0.43, "hse06_band_gap_eV": 1.23, "interface_energy_J_per_m2": -0.13, "interface_energy_with_no_reservoir_J_per_m2": -0.08, "values_are": "means over the cells", "cells_without_a_result": 0, "barrier_standard_error_eV": 0.07, "barrier_standard_error_is": "from the 0.14 eV by which such a contact's cells usually scatter", "chemical_potentials_against_the_elements_eV": {"Ga": -0.45, "As": -0.45, "Rh": 0.0}, "cells": [{"contact_face": "(110)", "contact_strains_percent": [-0.5, -0.5], "area_angstrom2": 90.9, "formula": "As56Ga57Rh88", "electron_barrier_eV": 0.75, "hole_barrier_eV": 0.48, "interface_energy_J_per_m2": 0.09, "rough_electron_barriers_at_the_semiconductors_upper_and_lower_faces_from_the_field_in_its_middle_eV": [0.83, 0.66], "depth_of_the_deepest_atom_whose_bonding_differs_from_the_bulks_angstrom": 4.0, "k_mesh": [4, 2, 1], "largest_force_eV_per_angstrom": 0.089, "relaxation_settled": true, "thickest_mixed_layer_angstrom": 5.2, "contact_atoms": 88, "contact_atoms_over_3.6_angstrom_from_the_semiconductors": 31, "structure_from_the_learned_potential": {"lattice_angstrom": [[8.019, 0.0, 0.0], [0.0, 11.341, 0.0], [-2.662, 4.129, 40.193]], "species": ["Rh", "Rh", "Rh", "Rh", "Rh", "Rh", "Rh", "Rh", "Rh", "Rh", "Rh", "Rh", "Rh", "Rh", "Rh", "Rh", "Rh", "Rh", "As", "Ga", "Ga", "Ga", "Ga", "Ga", "Rh", "As", "Rh", "Rh", "Rh", "Rh", "Rh", "Rh", "Rh", "Rh", "Rh", "As", "As", "Ga", "Ga", "Ga", "Ga", "As", "As", "As", "As", "As", "As", "Ga", "As", "As", "Ga", "Ga", "Ga", "Ga", "Ga", "Ga", "Ga", "As", "As", "As", "As", "Ga", "As", "Ga", "As", "Ga", "As", "Ga", "As", "Ga", "As", "Ga", "As", "Ga", "As", "Ga", "As", "Ga", "As", "Ga", "As", "Ga", "As", "Ga", "As", "Ga", "As", "Ga", "As", "Ga", "As", "Ga", "As", "Ga", "As", "Ga", "As", "Ga", "As", "Ga", "As", "Ga", "As", "Ga", "As", "Ga", "As", "Ga", "As", "Ga", "As", "Ga", "As", "Ga", "As", "Ga", "As", "As", "As", "As", "Ga", "As", "Ga", "Ga", "Ga", "Rh", "Ga", "Ga", "As", "As", "Ga", "Ga", "As", "As", "Rh", "Rh", "As", "Rh", "Rh", "Rh", "Rh", "Rh", "Rh", "Rh", "Ga", "As", "Rh", "As", "As", "Rh", "Rh", "Rh", "Rh", "Ga", "Ga", "Ga", "Rh", "Rh", "Rh", "Rh", "Rh", "Rh", "Rh", "Rh", "Rh", "Rh", "Rh", "Rh", "Rh", "Rh", "Rh", "Rh", "Rh", "Rh", "Rh", "Rh", "Rh", "Rh", "Rh", "Rh", "Rh", "Rh", "Rh", "Rh", "Rh", "Rh", "Rh", "Rh", "Rh", "Rh", "Rh", "Rh", "Rh", "Rh", "Rh", "Rh", "Rh", "Rh", "Rh", "Rh", "Rh"], "cartesian_positions_angstrom": [[7.257, 10.181, -18.104], [0.1, 7.674, -18.098], [1.006, 5.135, -18.068], [2.773, 11.448, -18.082], [5.464, 3.902, -18.014], [1.967, 2.666, -18.029], [3.7, 8.937, -18.015], [6.369, 1.368, -18.03], [4.58, 6.434, -17.978], [5.028, 10.859, -16.795], [2.33, 7.025, -16.691], [7.728, 3.224, -16.656], [0.628, 0.787, -16.653], [6.752, 5.815, -16.604], [4.133, 1.984, -16.558], [1.404, 9.516, -16.507], [3.367, 4.555, -16.343], [5.794, 8.326, -16.295], [0.096, 7.661, -15.612], [7.215, 10.41, -15.58], [1.048, 5.068, -15.547], [2.906, 11.229, -15.526], [1.956, 2.582, -15.341], [5.716, 3.908, -15.362], [6.318, 1.361, -15.114], [3.797, 7.915, -15.036], [4.78, 5.924, -14.157], [4.918, 10.217, -14.115], [7.864, 3.214, -13.876], [7.501, 6.039, -13.84], [1.125, 0.596, -13.84], [4.086, 2.877, -13.803], [2.326, 9.341, -13.688], [7.528, 8.934, -13.614], [2.08, 4.82, -13.309], [6.758, 11.382, -13.085], [3.581, 0.622, -13.042], [1.552, 7.204, -12.723], [5.853, 7.494, -12.504], [6.057, 2.55, -12.352], [1.717, 2.498, -12.316], [4.169, 4.742, -12.212], [0.044, 4.689, -11.987], [0.786, 10.217, -12.026], [4.07, 9.283, -11.994], [6.03, 1.411, -10.121], [1.992, 7.11, -10.124], [4.009, 11.269, -10.265], [2.074, 1.538, -10.044], [6.058, 7.093, -10.008], [4.026, 5.746, -9.889], [0.102, 11.454, -9.89], [0.025, 5.727, -9.726], [2.028, 8.506, -8.06], [5.987, 2.776, -8.052], [5.972, 8.55, -8.025], [2.035, 2.846, -7.987], [3.989, 9.979, -8.083], [0.009, 9.91, -8.01], [4.024, 4.232, -7.997], [8.009, 4.157, -7.926], [0.0, 0.0, -6.015], [6.015, 7.088, -6.015], [0.0, 5.671, -6.015], [6.015, 1.418, -6.015], [4.01, 0.0, -6.015], [2.005, 7.088, -6.015], [4.01, 5.671, -6.015], [2.005, 1.418, -6.015], [2.005, 2.835, -4.01], [0.0, 9.924, -4.01], [2.005, 8.506, -4.01], [0.0, 4.253, -4.01], [6.015, 2.835, -4.01], [4.01, 9.924, -4.01], [6.015, 8.506, -4.01], [4.01, 4.253, -4.01], [4.01, 5.671, -2.005], [2.005, 1.418, -2.005], [4.01, 11.341, -2.005], [2.005, 7.088, -2.005], [8.019, 5.671, -2.005], [6.015, 1.418, -2.005], [8.019, 11.341, -2.005], [6.015, 7.088, -2.005], [6.015, 8.506, 0.0], [4.01, 4.253, 0.0], [6.015, 2.835, 0.0], [4.01, 9.924, 0.0], [2.005, 8.506, 0.0], [0.0, 4.253, 0.0], [2.005, 2.835, 0.0], [0.0, 9.924, 0.0], [0.0, 0.0, 2.005], [6.015, 7.088, 2.005], [0.0, 5.671, 2.005], [6.015, 1.418, 2.005], [4.01, 0.0, 2.005], [2.005, 7.088, 2.005], [4.01, 5.671, 2.005], [2.005, 1.418, 2.005], [2.005, 2.835, 4.01], [0.0, 9.924, 4.01], [2.005, 8.506, 4.01], [0.0, 4.253, 4.01], [6.015, 2.835, 4.01], [4.01, 9.924, 4.01], [6.015, 8.506, 4.01], [4.01, 4.253, 4.01], [4.01, 5.671, 6.015], [2.005, 1.418, 6.015], [4.01, 0.0, 6.015], [2.005, 7.088, 6.015], [0.0, 5.671, 6.015], [6.015, 1.418, 6.015], [0.0, 0.0, 6.015], [6.015, 7.088, 6.015], [0.072, 9.983, 7.935], [3.886, 9.729, 8.089], [7.944, 4.41, 8.13], [1.982, 3.001, 7.934], [4.039, 4.275, 8.098], [6.078, 8.534, 8.009], [6.013, 2.864, 7.953], [1.724, 8.167, 8.213], [7.527, 6.738, 9.235], [0.271, 11.228, 10.011], [3.841, 11.084, 10.15], [6.495, 1.834, 10.188], [1.516, 2.448, 10.406], [1.322, 6.092, 10.657], [5.77, 6.019, 10.74], [6.905, 8.51, 10.732], [4.014, 3.946, 10.776], [7.749, 4.037, 10.811], [6.182, 10.733, 11.351], [2.725, 8.392, 11.632], [1.997, 0.509, 11.64], [4.575, 1.763, 11.624], [3.475, 6.074, 11.796], [5.211, 8.178, 12.393], [2.36, 3.539, 12.485], [5.622, 4.385, 12.695], [8.196, 8.649, 12.755], [3.967, 10.599, 12.818], [7.932, 11.342, 12.897], [0.811, 5.795, 13.083], [7.885, 3.586, 13.219], [6.604, 6.486, 13.633], [2.7, 7.925, 13.98], [5.675, 0.504, 13.969], [1.859, 10.454, 14.09], [1.101, 1.716, 14.097], [3.592, 5.474, 14.168], [4.389, 2.707, 14.048], [6.338, 9.376, 14.29], [5.049, 7.397, 15.315], [6.856, 2.456, 15.346], [4.135, 9.891, 15.407], [5.928, 4.894, 15.424], [2.369, 3.637, 15.377], [0.583, 8.612, 15.491], [3.25, 1.013, 15.453], [7.724, 11.202, 15.512], [1.456, 6.164, 15.556], [8.164, 4.268, 16.783], [4.597, 2.965, 16.743], [1.038, 1.745, 16.806], [7.253, 6.767, 16.811], [3.7, 5.5, 16.812], [6.382, 9.283, 16.835], [2.837, 8.035, 16.805], [5.494, 0.463, 16.725], [1.893, 10.51, 16.836], [5.918, 4.867, 18.106], [2.363, 3.62, 18.088], [6.803, 2.353, 18.091], [5.038, 7.391, 18.104], [1.492, 6.137, 18.17], [4.151, 9.911, 18.133], [0.582, 8.639, 18.17], [3.243, 1.083, 18.117], [7.713, 11.174, 18.158], [3.706, 5.503, 19.494], [8.15, 4.24, 19.454], [4.602, 2.981, 19.442], [2.812, 8.027, 19.498], [7.263, 6.761, 19.495], [1.917, 10.546, 19.518], [6.373, 9.279, 19.484], [1.028, 1.733, 19.476], [5.474, 0.465, 19.429], [1.486, 6.136, 20.878], [5.937, 4.882, 20.845], [2.374, 3.604, 20.792], [0.598, 8.668, 20.906], [5.029, 7.385, 20.83], [7.712, 11.172, 20.82], [4.143, 9.911, 20.835], [6.826, 2.343, 20.831], [3.243, 1.09, 20.843]]}, "structure_relaxed_in_r2scan": {"lattice_angstrom": [[8.019, 0.0, 0.0], [0.0, 11.341, 0.0], [-2.671, 4.06, 40.169]], "species": ["Rh", "Rh", "Rh", "Rh", "Rh", "Rh", "Rh", "Rh", "Rh", "Rh", "Rh", "Rh", "Rh", "Rh", "Rh", "Rh", "Rh", "Rh", "As", "Ga", "Ga", "Ga", "Ga", "Ga", "Rh", "As", "Rh", "Rh", "Rh", "Rh", "Rh", "Rh", "Rh", "Rh", "Rh", "As", "As", "Ga", "Ga", "Ga", "Ga", "As", "As", "As", "As", "As", "As", "Ga", "As", "As", "Ga", "Ga", "Ga", "Ga", "Ga", "Ga", "Ga", "As", "As", "As", "As", "Ga", "As", "Ga", "As", "Ga", "As", "Ga", "As", "Ga", "As", "Ga", "As", "Ga", "As", "Ga", "As", "Ga", "As", "Ga", "As", "Ga", "As", "Ga", "As", "Ga", "As", "Ga", "As", "Ga", "As", "Ga", "As", "Ga", "As", "Ga", "As", "Ga", "As", "Ga", "As", "Ga", "As", "Ga", "As", "Ga", "As", "Ga", "As", "Ga", "As", "Ga", "As", "Ga", "As", "Ga", "As", "As", "As", "As", "Ga", "As", "Ga", "Ga", "Ga", "Rh", "Ga", "Ga", "As", "As", "Ga", "Ga", "As", "As", "Rh", "Rh", "As", "Rh", "Rh", "Rh", "Rh", "Rh", "Rh", "Rh", "Ga", "As", "Rh", "As", "As", "Rh", "Rh", "Rh", "Rh", "Ga", "Ga", "Ga", "Rh", "Rh", "Rh", "Rh", "Rh", "Rh", "Rh", "Rh", "Rh", "Rh", "Rh", "Rh", "Rh", "Rh", "Rh", "Rh", "Rh", "Rh", "Rh", "Rh", "Rh", "Rh", "Rh", "Rh", "Rh", "Rh", "Rh", "Rh", "Rh", "Rh", "Rh", "Rh", "Rh", "Rh", "Rh", "Rh", "Rh", "Rh", "Rh", "Rh", "Rh", "Rh", "Rh", "Rh", "Rh"], "cartesian_positions_angstrom": [[7.214, 10.249, -18.102], [0.051, 7.729, -18.093], [0.979, 5.2, -18.054], [2.734, 11.497, -18.077], [5.426, 3.969, -18.026], [1.944, 2.724, -18.012], [3.662, 8.998, -18.024], [6.337, 1.436, -18.042], [4.519, 6.486, -17.99], [5.003, 10.927, -16.798], [2.309, 7.113, -16.68], [7.699, 3.272, -16.662], [0.575, 0.841, -16.653], [6.689, 5.861, -16.59], [4.118, 2.044, -16.58], [1.352, 9.592, -16.564], [3.381, 4.637, -16.312], [5.778, 8.403, -16.44], [0.057, 7.694, -15.641], [7.178, 10.438, -15.583], [1.037, 5.12, -15.567], [2.896, 11.221, -15.547], [1.951, 2.596, -15.354], [5.686, 3.894, -15.397], [6.304, 1.388, -15.09], [3.88, 7.895, -15.075], [4.77, 5.865, -14.149], [4.933, 10.182, -14.15], [7.883, 3.216, -13.889], [7.519, 6.048, -13.826], [1.125, 0.556, -13.861], [4.082, 2.884, -13.796], [2.378, 9.289, -13.704], [7.577, 8.951, -13.62], [2.081, 4.797, -13.337], [6.783, 11.336, -13.058], [3.597, 0.619, -13.096], [1.537, 7.193, -12.702], [5.893, 7.481, -12.498], [6.064, 2.546, -12.355], [1.735, 2.47, -12.346], [4.157, 4.735, -12.178], [0.051, 4.689, -11.995], [0.846, 10.196, -12.025], [4.094, 9.253, -12.005], [6.015, 1.39, -10.124], [1.992, 7.098, -10.101], [3.995, 11.245, -10.268], [2.07, 1.526, -10.05], [6.071, 7.092, -9.985], [4.036, 5.749, -9.882], [0.094, 11.441, -9.903], [0.03, 5.711, -9.721], [2.026, 8.507, -8.056], [5.979, 2.766, -8.059], [5.978, 8.55, -8.02], [2.036, 2.838, -7.996], [3.991, 9.977, -8.078], [0.009, 9.914, -8.008], [4.024, 4.232, -7.994], [8.004, 4.146, -7.924], [0.0, 0.0, -6.015], [6.015, 7.088, -6.015], [0.0, 5.671, -6.015], [6.015, 1.418, -6.015], [4.01, 0.0, -6.015], [2.005, 7.088, -6.015], [4.01, 5.671, -6.015], [2.005, 1.418, -6.015], [2.005, 2.835, -4.01], [0.0, 9.924, -4.01], [2.005, 8.506, -4.01], [0.0, 4.253, -4.01], [6.015, 2.835, -4.01], [4.01, 9.924, -4.01], [6.015, 8.506, -4.01], [4.01, 4.253, -4.01], [4.01, 5.671, -2.005], [2.005, 1.418, -2.005], [4.01, 11.341, -2.005], [2.005, 7.088, -2.005], [8.019, 5.671, -2.005], [6.015, 1.418, -2.005], [8.019, 11.341, -2.005], [6.015, 7.088, -2.005], [6.015, 8.506, 0.0], [4.01, 4.253, 0.0], [6.015, 2.835, 0.0], [4.01, 9.924, 0.0], [2.005, 8.506, 0.0], [0.0, 4.253, 0.0], [2.005, 2.835, 0.0], [0.0, 9.924, 0.0], [0.0, 0.0, 2.005], [6.015, 7.088, 2.005], [0.0, 5.671, 2.005], [6.015, 1.418, 2.005], [4.01, 0.0, 2.005], [2.005, 7.088, 2.005], [4.01, 5.671, 2.005], [2.005, 1.418, 2.005], [2.005, 2.835, 4.01], [0.0, 9.924, 4.01], [2.005, 8.506, 4.01], [0.0, 4.253, 4.01], [6.015, 2.835, 4.01], [4.01, 9.924, 4.01], [6.015, 8.506, 4.01], [4.01, 4.253, 4.01], [4.01, 5.671, 6.015], [2.005, 1.418, 6.015], [4.01, 0.0, 6.015], [2.005, 7.088, 6.015], [0.0, 5.671, 6.015], [6.015, 1.418, 6.015], [0.0, 0.0, 6.015], [6.015, 7.088, 6.015], [0.11, 9.983, 8.006], [3.926, 9.802, 8.09], [7.97, 4.347, 8.083], [2.023, 2.972, 7.957], [4.058, 4.322, 8.075], [6.085, 8.625, 7.987], [6.006, 2.901, 7.896], [1.856, 8.198, 8.253], [7.31, 6.657, 8.977], [0.086, 11.308, 10.07], [3.971, 11.022, 10.236], [6.578, 1.928, 10.066], [1.598, 2.452, 10.401], [1.238, 6.209, 10.342], [5.757, 5.852, 10.585], [6.836, 8.256, 10.744], [3.975, 3.778, 10.773], [7.78, 4.027, 10.769], [6.118, 10.314, 11.7], [2.455, 8.377, 11.549], [1.996, 0.485, 11.619], [4.779, 1.616, 11.615], [3.405, 6.083, 11.592], [5.545, 7.439, 12.644], [2.515, 3.484, 12.615], [5.526, 4.402, 12.573], [8.277, 8.426, 12.67], [3.85, 10.485, 12.848], [7.864, 11.417, 12.888], [1.012, 5.702, 12.853], [7.813, 3.647, 13.156], [7.259, 6.614, 14.213], [2.787, 7.941, 13.889], [5.548, 0.454, 14.043], [1.731, 10.45, 14.041], [1.025, 1.775, 14.042], [3.616, 5.518, 14.058], [4.481, 2.732, 14.099], [6.255, 9.34, 14.2], [4.947, 7.392, 15.399], [6.807, 2.415, 15.349], [4.056, 9.892, 15.394], [5.876, 4.88, 15.314], [2.333, 3.626, 15.381], [0.514, 8.595, 15.395], [3.189, 1.024, 15.378], [7.671, 11.21, 15.486], [1.448, 6.125, 15.471], [8.119, 4.248, 16.753], [4.553, 2.968, 16.72], [1.002, 1.748, 16.768], [7.2, 6.745, 16.791], [3.669, 5.487, 16.779], [6.33, 9.266, 16.784], [2.773, 8.014, 16.752], [5.434, 0.452, 16.722], [1.847, 10.518, 16.775], [5.884, 4.85, 18.072], [2.319, 3.618, 18.076], [6.755, 2.351, 18.062], [4.998, 7.383, 18.101], [1.443, 6.124, 18.128], [4.094, 9.905, 18.097], [0.545, 8.631, 18.107], [3.195, 1.072, 18.075], [7.662, 11.171, 18.108], [3.669, 5.503, 19.462], [8.095, 4.236, 19.433], [4.549, 2.977, 19.413], [2.769, 8.016, 19.457], [7.225, 6.759, 19.464], [1.86, 10.536, 19.477], [6.325, 9.275, 19.46], [0.983, 1.726, 19.446], [5.425, 0.455, 19.425], [1.439, 6.126, 20.838], [5.894, 4.879, 20.816], [2.325, 3.609, 20.765], [0.542, 8.659, 20.844], [4.998, 7.382, 20.822], [7.66, 11.17, 20.791], [4.091, 9.894, 20.808], [6.774, 2.331, 20.789], [3.192, 1.079, 20.792]]}}, {"contact_face": "(110)", "contact_strains_percent": [-0.5, -0.5], "area_angstrom2": 90.9, "formula": "As52Ga54Rh91", "electron_barrier_eV": 0.73, "hole_barrier_eV": 0.5, "interface_energy_J_per_m2": 0.09, "k_mesh": [4, 2, 1], "largest_force_eV_per_angstrom": 0.047, "relaxation_settled": true, "thickest_mixed_layer_angstrom": 3.6, "contact_atoms": 91, "contact_atoms_over_3.6_angstrom_from_the_semiconductors": 39, "structure_from_the_learned_potential": {"lattice_angstrom": [[8.019, 0.0, 0.0], [0.0, 11.341, 0.0], [-0.558, 0.49, 39.263]], "species": ["Rh", "Rh", "Rh", "Rh", "Rh", "Rh", "Rh", "Rh", "Rh", "Rh", "Rh", "Rh", "Rh", "Rh", "Rh", "Rh", "Rh", "Rh", "Ga", "Ga", "Rh", "As", "Ga", "Rh", "Rh", "Ga", "As", "As", "Rh", "Rh", "Rh", "Rh", "Rh", "As", "Rh", "Rh", "Ga", "Ga", "As", "As", "Ga", "As", "As", "Ga", "Ga", "Ga", "As", "Ga", "As", "Ga", "As", "As", "Ga", "As", "Ga", "As", "Ga", "As", "Ga", "As", "Ga", "As", "Ga", "As", "Ga", "As", "Ga", "As", "Ga", "As", "Ga", "As", "Ga", "As", "Ga", "As", "Ga", "As", "Ga", "As", "Ga", "As", "Ga", "As", "Ga", "As", "Ga", "As", "Ga", "As", "Ga", "As", "Ga", "As", "Ga", "As", "Ga", "As", "Ga", "As", "Ga", "As", "Ga", "As", "Ga", "As", "Ga", "As", "As", "As", "As", "As", "Ga", "Ga", "Ga", "Ga", "Ga", "Ga", "Ga", "As", "As", "As", "Rh", "As", "As", "Ga", "Rh", "As", "Rh", "Rh", "Ga", "Rh", "Rh", "Ga", "Rh", "Rh", "Ga", "Rh", "Ga", "As", "Ga", "Ga", "As", "Rh", "Rh", "Rh", "Rh", "Rh", "Rh", "Rh", "Rh", "Rh", "Rh", "Rh", "Rh", "Rh", "Rh", "Rh", "Rh", "Rh", "Rh", "Rh", "Rh", "Rh", "Rh", "Rh", "Rh", "Rh", "Rh", "Rh", "Rh", "Rh", "Rh", "Rh", "Rh", "Rh", "Rh", "Rh", "Rh", "Rh", "Rh", "Rh", "Rh", "Rh", "Rh", "Rh", "Rh", "Rh", "Rh", "Rh", "Rh", "Rh", "Rh", "Rh", "Rh", "Rh", "Rh"], "cartesian_positions_angstrom": [[4.85, 4.33, -16.207], [2.168, 4.354, -16.171], [2.203, 8.177, -16.114], [7.531, 8.223, -16.078], [7.565, 4.356, -16.145], [4.869, 0.586, -16.036], [4.877, 8.183, -16.023], [7.541, 0.533, -15.994], [2.21, 0.569, -15.976], [6.208, 6.225, -14.826], [0.867, 2.5, -14.776], [0.876, 6.314, -14.746], [6.163, 2.517, -14.741], [3.547, 10.035, -14.652], [0.804, 9.943, -14.425], [3.537, 6.008, -14.615], [3.4, 2.893, -14.23], [6.185, 10.294, -14.117], [2.276, 7.993, -13.598], [7.407, 8.027, -13.506], [7.686, 4.459, -13.434], [5.13, 4.394, -13.567], [4.703, 0.835, -13.398], [4.883, 7.999, -13.364], [2.167, 0.617, -13.292], [7.535, 0.997, -13.265], [2.054, 4.697, -13.041], [1.005, 10.328, -12.025], [1.08, 2.738, -11.984], [5.932, 5.837, -11.819], [3.092, 9.276, -11.667], [3.281, 6.358, -11.828], [6.25, 2.808, -11.922], [5.574, 9.624, -11.746], [0.494, 6.727, -11.662], [3.716, 1.935, -11.369], [7.728, 4.456, -10.669], [4.282, 4.384, -10.615], [6.566, 7.642, -10.449], [2.165, 7.607, -10.204], [3.686, 11.122, -10.184], [5.809, 1.512, -9.976], [1.745, 1.666, -9.951], [7.854, 11.386, -10.013], [6.096, 8.487, -8.054], [5.962, 2.88, -7.919], [7.949, 4.308, -8.099], [1.951, 2.964, -7.897], [3.988, 4.292, -8.086], [2.068, 8.571, -7.938], [4.076, 9.956, -8.036], [8.053, 9.942, -8.024], [0.0, 0.0, -6.015], [6.015, 7.088, -6.015], [0.0, 5.671, -6.015], [6.015, 1.418, -6.015], [4.01, 0.0, -6.015], [2.005, 7.088, -6.015], [4.01, 5.671, -6.015], [2.005, 1.418, -6.015], [2.005, 2.835, -4.01], [0.0, 9.924, -4.01], [2.005, 8.506, -4.01], [0.0, 4.253, -4.01], [6.015, 2.835, -4.01], [4.01, 9.924, -4.01], [6.015, 8.506, -4.01], [4.01, 4.253, -4.01], [4.01, 5.671, -2.005], [2.005, 1.418, -2.005], [4.01, 11.341, -2.005], [2.005, 7.088, -2.005], [8.019, 5.671, -2.005], [6.015, 1.418, -2.005], [8.019, 11.341, -2.005], [6.015, 7.088, -2.005], [6.015, 8.506, 0.0], [4.01, 4.253, 0.0], [6.015, 2.835, 0.0], [4.01, 9.924, 0.0], [2.005, 8.506, 0.0], [0.0, 4.253, 0.0], [2.005, 2.835, 0.0], [0.0, 9.924, 0.0], [0.0, 0.0, 2.005], [6.015, 7.088, 2.005], [0.0, 5.671, 2.005], [6.015, 1.418, 2.005], [4.01, 0.0, 2.005], [2.005, 7.088, 2.005], [4.01, 5.671, 2.005], [2.005, 1.418, 2.005], [2.005, 2.835, 4.01], [0.0, 9.924, 4.01], [2.005, 8.506, 4.01], [0.0, 4.253, 4.01], [6.015, 2.835, 4.01], [4.01, 9.924, 4.01], [6.015, 8.506, 4.01], [4.01, 4.253, 4.01], [4.01, 5.671, 6.015], [2.005, 1.418, 6.015], [4.01, 0.0, 6.015], [2.005, 7.088, 6.015], [0.0, 5.671, 6.015], [6.015, 1.418, 6.015], [0.0, 0.0, 6.015], [6.015, 7.088, 6.015], [7.937, 4.168, 7.944], [4.055, 9.889, 7.977], [0.094, 9.964, 8.009], [3.992, 4.419, 8.155], [2.063, 2.96, 7.954], [6.104, 8.548, 7.992], [2.085, 8.457, 8.037], [5.846, 2.825, 8.053], [8.011, 0.333, 9.82], [4.043, 11.344, 9.912], [0.149, 5.404, 9.978], [2.127, 7.107, 10.148], [2.168, 1.643, 10.182], [5.904, 1.559, 10.182], [2.65, 4.703, 10.338], [6.09, 7.46, 10.295], [0.047, 9.87, 11.472], [4.785, 4.604, 11.543], [4.1, 7.045, 11.536], [3.937, 9.601, 11.742], [6.849, 5.913, 11.948], [4.389, 2.343, 12.178], [1.09, 4.672, 12.271], [1.746, 8.426, 12.208], [6.189, 8.754, 12.374], [1.46, 0.97, 12.572], [0.217, 10.456, 13.72], [2.967, 10.53, 13.684], [0.237, 6.943, 13.778], [0.438, 2.871, 13.785], [2.934, 6.762, 13.808], [6.018, 2.838, 13.826], [5.598, 10.63, 13.912], [5.508, 6.758, 13.9], [2.925, 3.03, 13.969], [6.939, 4.896, 14.809], [1.587, 4.983, 14.899], [4.308, 1.168, 14.941], [4.253, 4.847, 15.06], [4.313, 8.642, 15.095], [1.653, 8.646, 15.088], [7.014, 1.025, 15.129], [1.633, 1.01, 15.187], [6.966, 8.628, 15.175], [2.989, 10.542, 16.463], [5.652, 2.988, 16.416], [2.95, 6.729, 16.468], [0.291, 6.737, 16.462], [0.297, 2.999, 16.48], [2.945, 2.977, 16.515], [5.651, 6.722, 16.475], [0.308, 10.496, 16.53], [5.64, 10.544, 16.533], [4.31, 1.098, 17.775], [4.317, 8.616, 17.804], [4.308, 4.85, 17.81], [1.634, 1.074, 17.836], [1.656, 8.623, 17.799], [1.621, 4.867, 17.794], [6.978, 1.083, 17.815], [6.979, 8.631, 17.837], [6.979, 4.855, 17.767], [2.974, 10.529, 19.156], [2.972, 6.744, 19.167], [2.963, 2.964, 19.195], [0.3, 10.523, 19.182], [0.294, 6.756, 19.157], [0.297, 2.966, 19.148], [5.636, 10.538, 19.186], [5.648, 6.742, 19.17], [5.65, 2.962, 19.145], [1.638, 8.646, 20.476], [1.63, 4.865, 20.495], [1.636, 1.065, 20.518], [6.972, 8.666, 20.517], [6.981, 4.848, 20.485], [6.981, 1.057, 20.511], [4.303, 8.647, 20.507], [4.309, 4.837, 20.457], [4.305, 1.084, 20.489], [0.294, 6.783, 21.845], [0.301, 2.916, 21.83], [0.308, 10.548, 21.899], [5.639, 6.759, 21.812], [5.648, 2.924, 21.855], [5.636, 10.548, 21.91], [2.976, 6.768, 21.869], [2.957, 2.923, 21.906], [2.987, 10.544, 21.858]]}, "structure_relaxed_in_r2scan": {"lattice_angstrom": [[8.019, 0.0, 0.0], [0.0, 11.341, 0.0], [-0.56, 0.476, 39.276]], "species": ["Rh", "Rh", "Rh", "Rh", "Rh", "Rh", "Rh", "Rh", "Rh", "Rh", "Rh", "Rh", "Rh", "Rh", "Rh", "Rh", "Rh", "Rh", "Ga", "Ga", "Rh", "As", "Ga", "Rh", "Rh", "Ga", "As", "As", "Rh", "Rh", "Rh", "Rh", "Rh", "As", "Rh", "Rh", "Ga", "Ga", "As", "As", "Ga", "As", "As", "Ga", "Ga", "Ga", "As", "Ga", "As", "Ga", "As", "As", "Ga", "As", "Ga", "As", "Ga", "As", "Ga", "As", "Ga", "As", "Ga", "As", "Ga", "As", "Ga", "As", "Ga", "As", "Ga", "As", "Ga", "As", "Ga", "As", "Ga", "As", "Ga", "As", "Ga", "As", "Ga", "As", "Ga", "As", "Ga", "As", "Ga", "As", "Ga", "As", "Ga", "As", "Ga", "As", "Ga", "As", "Ga", "As", "Ga", "As", "Ga", "As", "Ga", "As", "Ga", "As", "As", "As", "As", "As", "Ga", "Ga", "Ga", "Ga", "Ga", "Ga", "Ga", "As", "As", "As", "Rh", "As", "As", "Ga", "Rh", "As", "Rh", "Rh", "Ga", "Rh", "Rh", "Ga", "Rh", "Rh", "Ga", "Rh", "Ga", "As", "Ga", "Ga", "As", "Rh", "Rh", "Rh", "Rh", "Rh", "Rh", "Rh", "Rh", "Rh", "Rh", "Rh", "Rh", "Rh", "Rh", "Rh", "Rh", "Rh", "Rh", "Rh", "Rh", "Rh", "Rh", "Rh", "Rh", "Rh", "Rh", "Rh", "Rh", "Rh", "Rh", "Rh", "Rh", "Rh", "Rh", "Rh", "Rh", "Rh", "Rh", "Rh", "Rh", "Rh", "Rh", "Rh", "Rh", "Rh", "Rh", "Rh", "Rh", "Rh", "Rh", "Rh", "Rh", "Rh", "Rh"], "cartesian_positions_angstrom": [[4.861, 4.344, -16.214], [2.17, 4.356, -16.179], [2.204, 8.182, -16.113], [7.538, 8.238, -16.054], [7.555, 4.363, -16.153], [4.858, 0.602, -16.025], [4.87, 8.195, -16.026], [7.542, 0.538, -16.001], [2.2, 0.57, -15.997], [6.203, 6.249, -14.83], [0.886, 2.502, -14.753], [0.87, 6.286, -14.776], [6.194, 2.524, -14.774], [3.533, 10.048, -14.681], [0.788, 9.976, -14.38], [3.54, 6.05, -14.672], [3.443, 2.855, -14.308], [6.171, 10.232, -14.179], [2.234, 8.008, -13.62], [7.404, 7.999, -13.496], [7.657, 4.478, -13.415], [5.134, 4.385, -13.611], [4.731, 0.808, -13.423], [4.842, 8.012, -13.384], [2.194, 0.653, -13.314], [7.537, 0.944, -13.33], [2.07, 4.639, -13.146], [1.005, 10.405, -11.994], [1.057, 2.768, -11.986], [5.915, 5.815, -11.858], [3.097, 9.384, -11.761], [3.204, 6.362, -11.904], [6.246, 2.734, -11.978], [5.594, 9.618, -11.751], [0.449, 6.692, -11.628], [3.712, 1.879, -11.333], [7.674, 4.42, -10.666], [4.208, 4.426, -10.638], [6.541, 7.618, -10.454], [2.184, 7.689, -10.282], [3.776, 11.072, -10.136], [5.845, 1.513, -9.977], [1.718, 1.717, -9.959], [7.869, 11.387, -9.944], [6.099, 8.454, -8.068], [5.953, 2.879, -7.926], [7.932, 4.324, -8.096], [1.942, 2.977, -7.891], [3.981, 4.304, -8.086], [2.084, 8.535, -7.972], [4.092, 9.927, -7.991], [8.06, 9.909, -8.001], [0.0, 0.0, -6.015], [6.015, 7.088, -6.015], [0.0, 5.671, -6.015], [6.015, 1.418, -6.015], [4.01, 0.0, -6.015], [2.005, 7.088, -6.015], [4.01, 5.671, -6.015], [2.005, 1.418, -6.015], [2.005, 2.835, -4.01], [0.0, 9.924, -4.01], [2.005, 8.506, -4.01], [0.0, 4.253, -4.01], [6.015, 2.835, -4.01], [4.01, 9.924, -4.01], [6.015, 8.506, -4.01], [4.01, 4.253, -4.01], [4.01, 5.671, -2.005], [2.005, 1.418, -2.005], [4.01, 11.341, -2.005], [2.005, 7.088, -2.005], [8.019, 5.671, -2.005], [6.015, 1.418, -2.005], [8.019, 11.341, -2.005], [6.015, 7.088, -2.005], [6.015, 8.506, 0.0], [4.01, 4.253, 0.0], [6.015, 2.835, 0.0], [4.01, 9.924, 0.0], [2.005, 8.506, 0.0], [0.0, 4.253, 0.0], [2.005, 2.835, 0.0], [0.0, 9.924, 0.0], [0.0, 0.0, 2.005], [6.015, 7.088, 2.005], [0.0, 5.671, 2.005], [6.015, 1.418, 2.005], [4.01, 0.0, 2.005], [2.005, 7.088, 2.005], [4.01, 5.671, 2.005], [2.005, 1.418, 2.005], [2.005, 2.835, 4.01], [0.0, 9.924, 4.01], [2.005, 8.506, 4.01], [0.0, 4.253, 4.01], [6.015, 2.835, 4.01], [4.01, 9.924, 4.01], [6.015, 8.506, 4.01], [4.01, 4.253, 4.01], [4.01, 5.671, 6.015], [2.005, 1.418, 6.015], [4.01, 0.0, 6.015], [2.005, 7.088, 6.015], [0.0, 5.671, 6.015], [6.015, 1.418, 6.015], [0.0, 0.0, 6.015], [6.015, 7.088, 6.015], [7.928, 4.165, 7.945], [4.056, 9.898, 7.968], [0.11, 9.988, 8.015], [4.013, 4.417, 8.151], [2.076, 2.988, 7.923], [6.118, 8.57, 7.987], [2.094, 8.449, 8.052], [5.838, 2.81, 8.064], [8.022, 0.4, 9.823], [4.04, 11.353, 9.91], [0.176, 5.459, 9.962], [2.077, 7.083, 10.118], [2.206, 1.715, 10.225], [5.882, 1.577, 10.219], [2.664, 4.622, 10.376], [6.054, 7.428, 10.262], [0.05, 9.897, 11.423], [4.795, 4.648, 11.567], [4.054, 7.043, 11.53], [3.936, 9.613, 11.738], [6.858, 5.934, 11.941], [4.352, 2.392, 12.191], [1.065, 4.682, 12.276], [1.729, 8.419, 12.222], [6.199, 8.752, 12.318], [1.504, 0.931, 12.575], [0.232, 10.424, 13.68], [3.021, 10.52, 13.704], [0.24, 6.942, 13.787], [0.405, 2.854, 13.769], [2.933, 6.771, 13.828], [5.968, 2.83, 13.896], [5.626, 10.603, 13.92], [5.519, 6.792, 13.886], [2.873, 2.992, 14.012], [6.962, 4.894, 14.796], [1.58, 4.959, 14.883], [4.313, 1.123, 14.969], [4.265, 4.84, 14.97], [4.305, 8.648, 15.139], [1.651, 8.646, 15.069], [7.029, 1.008, 15.126], [1.63, 0.997, 15.173], [6.951, 8.632, 15.152], [2.983, 10.531, 16.479], [5.659, 2.982, 16.421], [2.951, 6.707, 16.446], [0.282, 6.718, 16.437], [0.306, 2.989, 16.479], [2.959, 2.988, 16.495], [5.636, 6.71, 16.458], [0.306, 10.487, 16.509], [5.631, 10.538, 16.525], [4.307, 1.091, 17.802], [4.306, 8.617, 17.817], [4.31, 4.847, 17.796], [1.63, 1.062, 17.832], [1.643, 8.61, 17.792], [1.616, 4.862, 17.803], [6.984, 1.061, 17.82], [6.97, 8.624, 17.821], [6.983, 4.854, 17.777], [2.974, 10.522, 19.171], [2.968, 6.734, 19.144], [2.958, 2.962, 19.173], [0.298, 10.511, 19.177], [0.294, 6.75, 19.153], [0.294, 2.96, 19.152], [5.645, 10.53, 19.191], [5.645, 6.74, 19.161], [5.648, 2.952, 19.133], [1.637, 8.63, 20.489], [1.633, 4.857, 20.496], [1.636, 1.061, 20.526], [6.976, 8.656, 20.523], [6.974, 4.842, 20.48], [6.977, 1.054, 20.524], [4.299, 8.644, 20.527], [4.308, 4.831, 20.459], [4.304, 1.08, 20.497], [0.29, 6.772, 21.84], [0.29, 2.912, 21.834], [0.302, 10.526, 21.883], [5.647, 6.768, 21.811], [5.64, 2.912, 21.84], [5.637, 10.542, 21.896], [2.974, 6.748, 21.841], [2.952, 2.924, 21.877], [2.98, 10.542, 21.861]]}}, {"contact_face": "(110)", "contact_strains_percent": [5.5, 5.5], "area_angstrom2": 45.5, "formula": "As30Ga31Rh40", "electron_barrier_eV": 0.84, "hole_barrier_eV": 0.39, "interface_energy_J_per_m2": -0.81, "k_mesh": [4, 4, 1], "largest_force_eV_per_angstrom": 0.115, "relaxation_settled": true, "thickest_mixed_layer_angstrom": 4.3, "contact_atoms": 40, "contact_atoms_over_3.6_angstrom_from_the_semiconductors": 10, "structure_from_the_learned_potential": {"lattice_angstrom": [[4.01, 5.671, 0.0], [-4.01, 5.671, 0.0], [-2.25, 1.169, 41.672]], "species": ["Rh", "Rh", "Rh", "Rh", "As", "Rh", "Rh", "Rh", "Ga", "Ga", "Rh", "Rh", "As", "Ga", "Rh", "Rh", "Rh", "Ga", "Rh", "As", "As", "As", "As", "Ga", "Ga", "Ga", "Ga", "As", "As", "Ga", "As", "Ga", "As", "Ga", "As", "Ga", "As", "Ga", "As", "Ga", "As", "Ga", "As", "Ga", "As", "Ga", "As", "Ga", "As", "Ga", "As", "Ga", "As", "Ga", "As", "Ga", "As", "As", "As", "Ga", "Ga", "Ga", "Ga", "As", "As", "As", "As", "Ga", "Rh", "Ga", "Ga", "Rh", "Rh", "Rh", "Rh", "Ga", "As", "Rh", "Rh", "Ga", "As", "Rh", "Rh", "Rh", "Rh", "Rh", "Rh", "Rh", "Rh", "Rh", "Rh", "Rh", "Rh", "Rh", "Rh", "Rh", "Rh", "Rh", "Rh", "Rh", "Rh"], "cartesian_positions_angstrom": [[2.229, 4.441, -17.788], [-1.702, 4.367, -17.749], [2.316, 7.164, -17.691], [-1.74, 7.244, -17.676], [0.349, 8.125, -16.598], [0.224, 2.924, -16.402], [-3.718, 5.74, -16.356], [0.255, 5.719, -16.296], [2.248, 4.526, -15.331], [-1.624, 4.527, -15.226], [-1.76, 7.293, -14.894], [0.293, 9.154, -14.46], [-0.145, 1.548, -14.448], [0.478, 6.544, -13.813], [0.506, 3.806, -13.72], [2.762, 5.632, -13.156], [-2.129, 5.349, -12.973], [-1.871, 8.032, -12.47], [2.056, 8.239, -12.355], [0.126, 9.647, -11.928], [-0.454, 4.264, -11.664], [2.025, 7.074, -10.215], [-2.042, 7.142, -10.098], [-0.003, 11.32, -10.014], [-0.01, 5.782, -9.8], [2.01, 8.442, -8.092], [-2.003, 8.526, -8.023], [0.024, 9.897, -8.021], [-0.015, 4.225, -7.954], [0.0, 0.0, -6.015], [-2.005, 7.088, -6.015], [0.0, 5.671, -6.015], [2.005, 7.088, -6.015], [2.005, 2.835, -4.01], [0.0, 9.924, -4.01], [-2.005, 2.835, -4.01], [0.0, 4.253, -4.01], [-4.01, 5.671, -2.005], [-2.005, 7.088, -2.005], [0.0, 5.671, -2.005], [2.005, 7.088, -2.005], [2.005, 2.835, 0.0], [0.0, 9.924, 0.0], [-2.005, 2.835, 0.0], [0.0, 4.253, 0.0], [0.0, 0.0, 2.005], [-2.005, 7.088, 2.005], [0.0, 5.671, 2.005], [2.005, 7.088, 2.005], [-2.005, 8.506, 4.01], [0.0, 9.924, 4.01], [-2.005, 2.835, 4.01], [0.0, 4.253, 4.01], [0.0, 0.0, 6.015], [-2.005, 7.088, 6.015], [0.0, 5.671, 6.015], [2.005, 7.088, 6.015], [0.012, 9.907, 7.989], [-0.015, 4.241, 8.007], [2.005, 8.491, 8.014], [-2.008, 8.489, 8.084], [0.034, 11.383, 9.929], [-0.04, 5.681, 9.981], [1.998, 7.03, 9.981], [-2.002, 7.175, 10.222], [-0.017, 9.78, 11.788], [0.024, 4.135, 11.895], [2.025, 8.348, 12.058], [-1.984, 8.446, 12.362], [-0.096, 7.034, 13.218], [0.133, 1.303, 13.2], [-0.316, 10.361, 14.065], [0.298, 4.793, 14.206], [2.039, 7.11, 14.38], [-2.011, 6.529, 14.717], [-1.998, 3.873, 14.785], [1.996, 3.276, 15.012], [0.074, 8.354, 16.055], [-0.036, 2.635, 16.079], [0.027, 11.406, 16.288], [0.059, 5.935, 16.336], [2.033, 6.919, 17.366], [2.087, 4.09, 17.382], [-1.993, 3.99, 17.422], [-1.962, 6.89, 17.464], [0.026, 2.671, 18.753], [0.028, 5.392, 18.706], [0.036, 8.399, 18.784], [0.035, 11.183, 18.776], [-1.98, 4.122, 20.045], [-1.983, 6.971, 20.049], [2.039, 4.082, 20.03], [2.035, 6.974, 20.026], [0.025, 11.162, 21.356], [0.034, 2.648, 21.366], [0.041, 5.503, 21.31], [0.024, 8.307, 21.36], [2.056, 6.91, 22.651], [-1.964, 4.052, 22.658], [-1.992, 6.972, 22.663], [2.023, 4.187, 22.694]]}, "structure_relaxed_in_r2scan": {"lattice_angstrom": [[4.01, 5.671, 0.0], [-4.01, 5.671, 0.0], [-2.25, 1.166, 41.643]], "species": ["Rh", "Rh", "Rh", "Rh", "As", "Rh", "Rh", "Rh", "Ga", "Ga", "Rh", "Rh", "As", "Ga", "Rh", "Rh", "Rh", "Ga", "Rh", "As", "As", "As", "As", "Ga", "Ga", "Ga", "Ga", "As", "As", "Ga", "As", "Ga", "As", "Ga", "As", "Ga", "As", "Ga", "As", "Ga", "As", "Ga", "As", "Ga", "As", "Ga", "As", "Ga", "As", "Ga", "As", "Ga", "As", "Ga", "As", "Ga", "As", "As", "As", "Ga", "Ga", "Ga", "Ga", "As", "As", "As", "As", "Ga", "Rh", "Ga", "Ga", "Rh", "Rh", "Rh", "Rh", "Ga", "As", "Rh", "Rh", "Ga", "As", "Rh", "Rh", "Rh", "Rh", "Rh", "Rh", "Rh", "Rh", "Rh", "Rh", "Rh", "Rh", "Rh", "Rh", "Rh", "Rh", "Rh", "Rh", "Rh", "Rh"], "cartesian_positions_angstrom": [[2.243, 4.392, -17.768], [-1.714, 4.345, -17.742], [2.326, 7.143, -17.684], [-1.74, 7.183, -17.689], [0.355, 8.124, -16.623], [0.232, 2.932, -16.389], [-3.65, 5.729, -16.322], [0.27, 5.705, -16.326], [2.272, 4.573, -15.327], [-1.59, 4.497, -15.221], [-1.71, 7.295, -14.933], [0.29, 9.144, -14.472], [-0.091, 1.498, -14.403], [0.472, 6.559, -13.831], [0.529, 3.766, -13.743], [2.694, 5.642, -13.135], [-2.19, 5.38, -13.034], [-1.849, 8.052, -12.46], [2.015, 8.258, -12.333], [0.107, 9.685, -11.874], [-0.502, 4.298, -11.719], [2.02, 7.074, -10.19], [-2.051, 7.152, -10.082], [-0.012, 11.318, -9.98], [-0.022, 5.78, -9.82], [2.006, 8.44, -8.091], [-2.008, 8.529, -8.027], [0.021, 9.899, -7.988], [-0.021, 4.233, -7.954], [0.0, 0.0, -6.015], [-2.005, 7.088, -6.015], [0.0, 5.671, -6.015], [2.005, 7.088, -6.015], [2.005, 2.835, -4.01], [0.0, 9.924, -4.01], [-2.005, 2.835, -4.01], [0.0, 4.253, -4.01], [-4.01, 5.671, -2.005], [-2.005, 7.088, -2.005], [0.0, 5.671, -2.005], [2.005, 7.088, -2.005], [2.005, 2.835, 0.0], [0.0, 9.924, 0.0], [-2.005, 2.835, 0.0], [0.0, 4.253, 0.0], [0.0, 0.0, 2.005], [-2.005, 7.088, 2.005], [0.0, 5.671, 2.005], [2.005, 7.088, 2.005], [-2.005, 8.506, 4.01], [0.0, 9.924, 4.01], [-2.005, 2.835, 4.01], [0.0, 4.253, 4.01], [0.0, 0.0, 6.015], [-2.005, 7.088, 6.015], [0.0, 5.671, 6.015], [2.005, 7.088, 6.015], [0.01, 9.913, 7.986], [-0.016, 4.242, 8.0], [2.002, 8.496, 8.006], [-2.008, 8.496, 8.085], [0.049, 11.388, 9.927], [-0.056, 5.67, 9.982], [1.992, 7.02, 9.948], [-2.001, 7.199, 10.205], [0.009, 9.801, 11.792], [-0.0, 4.14, 11.913], [2.025, 8.333, 12.031], [-1.965, 8.446, 12.383], [-0.126, 7.006, 13.173], [0.17, 1.294, 13.209], [-0.314, 10.361, 14.098], [0.29, 4.824, 14.233], [2.025, 7.126, 14.337], [-2.002, 6.513, 14.786], [-2.002, 3.866, 14.796], [1.991, 3.243, 14.964], [0.066, 8.345, 16.073], [-0.039, 2.599, 16.056], [0.04, 11.381, 16.331], [0.084, 5.914, 16.394], [2.044, 6.96, 17.39], [2.05, 4.123, 17.309], [-1.972, 4.01, 17.402], [-1.966, 6.923, 17.475], [0.029, 2.667, 18.728], [0.022, 5.419, 18.746], [0.032, 8.378, 18.761], [0.03, 11.201, 18.775], [-1.977, 4.103, 20.043], [-1.989, 6.955, 20.042], [2.061, 4.071, 19.977], [2.041, 6.906, 20.033], [0.052, 11.151, 21.339], [0.02, 2.698, 21.335], [0.031, 5.542, 21.312], [0.054, 8.335, 21.338], [2.049, 6.889, 22.654], [-1.962, 4.046, 22.655], [-1.993, 6.961, 22.639], [2.026, 4.123, 22.644]]}}, {"contact_face": "(111)", "contact_strains_percent": [2.8, -3.6], "area_angstrom2": 68.2, "formula": "As43Ga43Rh63", "electron_barrier_eV": 0.88, "hole_barrier_eV": 0.34, "interface_energy_J_per_m2": 0.1, "rough_electron_barriers_at_the_semiconductors_upper_and_lower_faces_from_the_field_in_its_middle_eV": [0.77, 0.99], "k_mesh": [4, 4, 1], "largest_force_eV_per_angstrom": 0.076, "relaxation_settled": true, "thickest_mixed_layer_angstrom": 3.2, "contact_atoms": 63, "contact_atoms_over_3.6_angstrom_from_the_semiconductors": 23, "structure_from_the_learned_potential": {"lattice_angstrom": [[4.01, 5.671, 0.0], [-8.019, 5.671, 0.0], [5.23, -0.285, 40.709]], "species": ["Rh", "Rh", "Rh", "Rh", "Rh", "Rh", "Rh", "Rh", "Rh", "Rh", "Rh", "Ga", "Ga", "As", "Ga", "Rh", "Rh", "Rh", "Rh", "Rh", "As", "Rh", "Rh", "Rh", "As", "As", "As", "Rh", "As", "As", "Ga", "Ga", "Ga", "Ga", "Ga", "Ga", "As", "As", "As", "Ga", "As", "Ga", "As", "Ga", "As", "Ga", "As", "Ga", "As", "Ga", "As", "Ga", "As", "Ga", "As", "Ga", "As", "Ga", "As", "Ga", "As", "Ga", "As", "Ga", "As", "Ga", "As", "Ga", "As", "Ga", "As", "Ga", "As", "Ga", "As", "Ga", "As", "Ga", "As", "Ga", "As", "As", "As", "As", "Ga", "Ga", "Ga", "Ga", "Ga", "As", "Ga", "As", "As", "Ga", "As", "Ga", "Ga", "As", "As", "Rh", "As", "Rh", "Ga", "As", "As", "Rh", "Rh", "Rh", "Rh", "Ga", "Ga", "Rh", "Rh", "Rh", "Rh", "Ga", "Rh", "Rh", "Rh", "Rh", "Rh", "Rh", "Rh", "Rh", "Rh", "Rh", "Rh", "Rh", "Rh", "Rh", "Rh", "Rh", "Rh", "Rh", "Rh", "Rh", "Rh", "Rh", "Rh", "Rh", "Rh", "Rh", "Rh", "Rh", "Rh", "Rh", "Rh", "Rh", "Rh"], "cartesian_positions_angstrom": [[-1.33, 2.85, -15.909], [-6.794, 7.549, -15.882], [3.092, 5.957, -15.918], [0.483, 6.987, -15.869], [-2.068, 8.007, -15.882], [-6.446, 4.957, -15.861], [-1.754, 5.467, -15.851], [-3.862, 3.867, -15.802], [-4.606, 9.046, -15.761], [-4.234, 6.474, -15.775], [0.851, 4.421, -15.568], [-1.461, 9.438, -13.834], [-1.105, 4.192, -13.81], [1.942, 5.97, -13.822], [-5.809, 6.666, -13.712], [-0.242, 1.902, -13.557], [-3.903, 10.521, -13.593], [-3.425, 7.863, -13.522], [-3.288, 5.202, -13.452], [0.504, 7.924, -13.286], [-1.555, 6.754, -12.426], [0.412, 5.306, -12.162], [-5.829, 8.457, -11.967], [-5.64, 5.145, -11.708], [-3.592, 9.316, -11.56], [-0.134, 3.096, -11.469], [-3.53, 3.804, -11.489], [-2.015, 1.827, -10.645], [-6.021, 7.073, -10.005], [-1.964, 6.998, -9.892], [3.739, 5.984, -9.891], [0.289, 5.928, -9.741], [-3.99, 5.668, -9.723], [-1.985, 2.645, -8.299], [-2.04, 8.582, -8.001], [-6.011, 8.553, -7.966], [-4.043, 9.989, -8.048], [-0.007, 4.23, -7.997], [-3.96, 4.141, -7.883], [-4.01, 5.671, -6.015], [-2.005, 7.088, -6.015], [0.0, 0.0, -6.015], [-6.015, 7.088, -6.015], [0.0, 5.671, -6.015], [-2.005, 1.418, -6.015], [-2.005, 8.506, -4.01], [-4.01, 4.253, -4.01], [2.005, 2.835, -4.01], [-4.01, 9.924, -4.01], [-2.005, 2.835, -4.01], [0.0, 4.253, -4.01], [-4.01, 5.671, -2.005], [-2.005, 7.088, -2.005], [0.0, 0.0, -2.005], [-6.015, 7.088, -2.005], [0.0, 5.671, -2.005], [-2.005, 1.418, -2.005], [-2.005, 8.506, 0.0], [-4.01, 4.253, 0.0], [2.005, 2.835, 0.0], [-4.01, 9.924, 0.0], [-2.005, 2.835, 0.0], [0.0, 4.253, 0.0], [-4.01, 5.671, 2.005], [-2.005, 7.088, 2.005], [0.0, 0.0, 2.005], [-6.015, 7.088, 2.005], [0.0, 5.671, 2.005], [-2.005, 1.418, 2.005], [-2.005, 8.506, 4.01], [-4.01, 4.253, 4.01], [2.005, 2.835, 4.01], [-4.01, 9.924, 4.01], [-2.005, 2.835, 4.01], [0.0, 4.253, 4.01], [-4.01, 5.671, 6.015], [-2.005, 7.088, 6.015], [0.0, 0.0, 6.015], [-6.015, 7.088, 6.015], [0.0, 5.671, 6.015], [-2.005, 1.418, 6.015], [-4.009, 9.906, 8.01], [-0.018, 4.259, 8.036], [-4.004, 4.269, 8.037], [-6.034, 8.514, 8.008], [-1.994, 8.513, 8.021], [-2.009, 2.828, 8.016], [-4.008, 5.774, 9.994], [-4.004, 11.323, 10.009], [1.981, 7.007, 9.969], [-0.012, 5.552, 10.143], [-6.042, 7.109, 10.018], [-1.968, 7.097, 10.048], [-1.878, 2.824, 11.864], [-3.997, 4.235, 11.939], [-6.118, 8.604, 11.969], [-2.102, 8.553, 12.019], [-4.078, 10.02, 12.114], [-0.041, 4.376, 12.289], [3.878, 5.883, 13.942], [-6.073, 7.001, 13.938], [-5.552, 4.578, 14.054], [-3.008, 4.629, 14.137], [1.924, 7.318, 14.121], [-1.811, 7.236, 14.175], [-0.005, 7.279, 15.729], [0.702, 2.27, 15.872], [-1.855, 3.175, 15.958], [-4.825, 6.739, 15.985], [-5.116, 9.264, 16.083], [0.202, 4.751, 16.09], [-2.613, 8.415, 16.041], [-2.248, 5.782, 16.095], [2.402, 6.058, 16.147], [-7.081, 5.259, 16.211], [-4.462, 4.167, 16.27], [1.278, 3.554, 18.259], [-3.41, 3.016, 18.25], [-4.171, 8.175, 18.265], [-0.894, 2.0, 18.248], [-1.269, 4.585, 18.294], [-6.373, 6.667, 18.275], [-1.61, 7.175, 18.28], [0.894, 6.141, 18.3], [-3.795, 5.623, 18.315], [-2.006, 9.743, 18.335], [-4.55, 10.755, 18.366], [0.111, 0.822, 20.493], [-0.284, 3.395, 20.492], [-2.835, 4.423, 20.498], [-5.38, 5.468, 20.474], [1.885, 4.949, 20.474], [-0.627, 5.981, 20.479], [-3.169, 7.012, 20.502], [-5.744, 8.053, 20.471], [1.557, 7.526, 20.495], [-0.984, 8.555, 20.488], [-3.567, 9.578, 20.514], [0.722, 2.216, 22.68], [0.362, 4.793, 22.717], [-2.176, 5.842, 22.627], [-4.767, 6.857, 22.627], [2.526, 6.345, 22.636], [0.003, 7.377, 22.706], [-2.549, 8.422, 22.672], [-5.11, 9.444, 22.665], [-1.838, 3.25, 22.678], [-4.395, 4.276, 22.688], [-6.932, 5.297, 22.73]]}, "structure_relaxed_in_r2scan": {"lattice_angstrom": [[4.01, 5.671, 0.0], [-8.019, 5.671, 0.0], [5.236, -0.272, 40.694]], "species": ["Rh", "Rh", "Rh", "Rh", "Rh", "Rh", "Rh", "Rh", "Rh", "Rh", "Rh", "Ga", "Ga", "As", "Ga", "Rh", "Rh", "Rh", "Rh", "Rh", "As", "Rh", "Rh", "Rh", "As", "As", "As", "Rh", "As", "As", "Ga", "Ga", "Ga", "Ga", "Ga", "Ga", "As", "As", "As", "Ga", "As", "Ga", "As", "Ga", "As", "Ga", "As", "Ga", "As", "Ga", "As", "Ga", "As", "Ga", "As", "Ga", "As", "Ga", "As", "Ga", "As", "Ga", "As", "Ga", "As", "Ga", "As", "Ga", "As", "Ga", "As", "Ga", "As", "Ga", "As", "Ga", "As", "Ga", "As", "Ga", "As", "As", "As", "As", "Ga", "Ga", "Ga", "Ga", "Ga", "As", "Ga", "As", "As", "Ga", "As", "Ga", "Ga", "As", "As", "Rh", "As", "Rh", "Ga", "As", "As", "Rh", "Rh", "Rh", "Rh", "Ga", "Ga", "Rh", "Rh", "Rh", "Rh", "Ga", "Rh", "Rh", "Rh", "Rh", "Rh", "Rh", "Rh", "Rh", "Rh", "Rh", "Rh", "Rh", "Rh", "Rh", "Rh", "Rh", "Rh", "Rh", "Rh", "Rh", "Rh", "Rh", "Rh", "Rh", "Rh", "Rh", "Rh", "Rh", "Rh", "Rh", "Rh", "Rh", "Rh"], "cartesian_positions_angstrom": [[-1.323, 2.84, -15.893], [-6.781, 7.529, -15.876], [3.093, 5.943, -15.903], [0.482, 6.967, -15.863], [-2.074, 7.989, -15.867], [-6.418, 4.93, -15.891], [-1.742, 5.447, -15.842], [-3.866, 3.858, -15.788], [-4.595, 9.027, -15.772], [-4.221, 6.459, -15.798], [0.844, 4.408, -15.575], [-1.456, 9.42, -13.822], [-1.104, 4.182, -13.814], [1.952, 5.955, -13.817], [-5.774, 6.648, -13.717], [-0.205, 1.892, -13.579], [-3.843, 10.55, -13.65], [-3.463, 7.887, -13.53], [-3.278, 5.207, -13.45], [0.54, 7.934, -13.298], [-1.56, 6.781, -12.416], [0.384, 5.304, -12.178], [-5.847, 8.412, -11.946], [-5.618, 5.106, -11.704], [-3.658, 9.385, -11.604], [-0.145, 3.098, -11.486], [-3.518, 3.81, -11.494], [-2.031, 1.835, -10.65], [-6.045, 7.074, -9.978], [-1.954, 6.962, -9.896], [3.706, 6.024, -9.83], [0.309, 5.898, -9.754], [-4.017, 5.681, -9.73], [-1.993, 2.649, -8.301], [-2.043, 8.574, -8.012], [-6.019, 8.559, -7.944], [-4.047, 9.985, -8.042], [-0.02, 4.23, -7.986], [-3.968, 4.145, -7.892], [-4.01, 5.671, -6.015], [-2.005, 7.088, -6.015], [0.0, 0.0, -6.015], [-6.015, 7.088, -6.015], [0.0, 5.671, -6.015], [-2.005, 1.418, -6.015], [-2.005, 8.506, -4.01], [-4.01, 4.253, -4.01], [2.005, 2.835, -4.01], [-4.01, 9.924, -4.01], [-2.005, 2.835, -4.01], [0.0, 4.253, -4.01], [-4.01, 5.671, -2.005], [-2.005, 7.088, -2.005], [0.0, 0.0, -2.005], [-6.015, 7.088, -2.005], [0.0, 5.671, -2.005], [-2.005, 1.418, -2.005], [-2.005, 8.506, 0.0], [-4.01, 4.253, 0.0], [2.005, 2.835, 0.0], [-4.01, 9.924, 0.0], [-2.005, 2.835, 0.0], [0.0, 4.253, 0.0], [-4.01, 5.671, 2.005], [-2.005, 7.088, 2.005], [0.0, 0.0, 2.005], [-6.015, 7.088, 2.005], [0.0, 5.671, 2.005], [-2.005, 1.418, 2.005], [-2.005, 8.506, 4.01], [-4.01, 4.253, 4.01], [2.005, 2.835, 4.01], [-4.01, 9.924, 4.01], [-2.005, 2.835, 4.01], [0.0, 4.253, 4.01], [-4.01, 5.671, 6.015], [-2.005, 7.088, 6.015], [0.0, 0.0, 6.015], [-6.015, 7.088, 6.015], [0.0, 5.671, 6.015], [-2.005, 1.418, 6.015], [-4.0, 9.907, 8.012], [-0.015, 4.258, 8.031], [-4.002, 4.269, 8.036], [-6.029, 8.514, 8.008], [-1.99, 8.507, 8.02], [-2.007, 2.827, 8.012], [-4.002, 5.764, 9.998], [-3.983, 11.323, 10.01], [1.988, 6.99, 9.954], [-0.018, 5.548, 10.131], [-6.028, 7.122, 10.026], [-1.964, 7.095, 10.037], [-1.876, 2.811, 11.839], [-3.975, 4.213, 11.925], [-6.12, 8.622, 11.984], [-2.094, 8.57, 11.999], [-4.073, 10.012, 12.1], [-0.056, 4.378, 12.278], [3.872, 5.937, 13.906], [-6.076, 7.023, 13.935], [-5.522, 4.624, 14.011], [-2.999, 4.643, 14.133], [1.88, 7.318, 14.12], [-1.814, 7.248, 14.157], [-0.039, 7.25, 15.766], [0.697, 2.235, 15.93], [-1.89, 3.162, 15.961], [-4.833, 6.752, 15.994], [-5.132, 9.277, 16.106], [0.193, 4.727, 16.109], [-2.608, 8.408, 16.046], [-2.256, 5.78, 16.106], [2.418, 6.092, 16.135], [-7.083, 5.238, 16.157], [-4.475, 4.169, 16.27], [1.281, 3.562, 18.276], [-3.411, 3.034, 18.274], [-4.17, 8.176, 18.269], [-0.894, 2.007, 18.254], [-1.278, 4.6, 18.287], [-6.379, 6.674, 18.255], [-1.612, 7.18, 18.277], [0.902, 6.151, 18.288], [-3.803, 5.63, 18.311], [-2.021, 9.746, 18.323], [-4.528, 10.762, 18.342], [0.114, 0.814, 20.487], [-0.269, 3.393, 20.478], [-2.832, 4.427, 20.49], [-5.375, 5.468, 20.47], [1.9, 4.952, 20.468], [-0.621, 5.98, 20.455], [-3.162, 7.015, 20.484], [-5.738, 8.051, 20.454], [1.57, 7.534, 20.478], [-0.986, 8.556, 20.49], [-3.565, 9.577, 20.5], [0.742, 2.212, 22.681], [0.383, 4.794, 22.678], [-2.16, 5.842, 22.632], [-4.759, 6.856, 22.633], [2.543, 6.35, 22.649], [0.01, 7.377, 22.684], [-2.549, 8.416, 22.678], [-5.108, 9.446, 22.667], [-1.821, 3.254, 22.664], [-4.385, 4.282, 22.687], [-6.924, 5.297, 22.707]]}}], "notes_on_the_results": {"notes": ["in all of its cells the two crystals have mixed, so the interface isn't abrupt: the barrier there is that of the mixed layer found, and not of the contact's own crystal and face, and the interface energy includes the heat of that reaction, as far as this thin cell and short search let it go", "the search could add or remove atoms at the chemical potentials given, as if from a reservoir, and the interface energy includes what that gained; had the two crystals been their only source, with pure elements left over, the same cells would give −0.08 J/m², or less if those elements reacted in turn", "the calculated gap is 0.2 to 0.4 eV narrower than the measured one"]}, "run_times": ["structure search with the learned potential PET-MAD, 8 runs (96 to 202 atoms): 364 to 1,328 s each on 16 vCPUs (AMD EPYC, Intel Xeon).", "r²SCAN relaxation in our DFT code, 2 runs (197 to 201 atoms): 324 to 1,295 s each on 60 vCPUs (AMD EPYC).", "r²SCAN single point in our DFT code (201 atoms): 397 s on 60 vCPUs (AMD EPYC).", "r²SCAN single point in our DFT code, 2 runs (149 to 197 atoms): 195 to 220 s each on 60 vCPUs (AMD EPYC).", "r²SCAN relaxation in our DFT code, 2 runs (101 to 149 atoms): 92 to 158 s each on 16 vCPUs (AMD EPYC).", "r²SCAN single point in our DFT code (101 atoms): 164 s on 16 vCPUs (AMD EPYC)."]}